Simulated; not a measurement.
{"formula": "Cu3PSe4", "space_group": "I-42m", "property": "spin–orbit splittings at the band edges", "method": {"name": "r²SCAN with spin–orbit coupling", "program": "dft", "known_error": "In our tests on 11 semiconductors with no atom heavier than tellurium, r²SCAN's split-off energies were typically 5% under the measured ones (in Carrier and Wei, arXiv:cond-mat/0403409), while its gaps are usually too narrow, and its spin splittings have had only one test against measurement (Sakano et al., arXiv:1205.3005)."}, "notes": ["The bands, and so the gap, were made self-consistent with spin–orbit coupling, with no atom moved.", "Coordinates of k are in the reciprocal axes of the conventional cell.", "The remaining notes are on the crystal's structure and ground state.", "r²SCAN puts Cu's and Ag's filled d levels too high, so such a compound's gap is typically 0.6 to 1.1 eV too narrow, and can close."], "caution": "Some of these results are doubtful; see the notes after them.", "structure": {"cell": {"a": 5.497, "c": 10.826}, "sites": [["Cu", "2a", 0, 0, 0], ["Cu", "4d", 0, 0.5, 0.25], ["P", "2b", 0, 0, 0.5], ["Se", "8i", 0.239, 0.239, 0.3767]], "relaxed_in": "r²SCAN", "starting_structure": "a calculated one from the Open Quantum Materials Database"}, "values": {"r²SCAN_gap_without_the_coupling_eV": 0.28, "r²SCAN_gap_with_the_coupling_eV": 0.23, "valence_top_at": "Γ", "conduction_bottom_at": "zone-boundary point k = (0.5, 0.5, 0)", "valence_split_off_energy_eV": 0.15, "valence_spin_splitting_meV": 0, "valence_spin_splitting_coefficient_α_eV_Å": 0.14, "conduction_spin_splitting_meV": 0, "conduction_spin_splitting_coefficient_α_eV_Å": 0.13}, "measured": ["Measured on Cu3PSe4 (Pmn21): band gap 1.35 eV (optical band gap)."], "ground_state": {"method": "r²SCAN", "program": "dft", "energy_above_hull_meV_per_atom": 0, "magnetic_order": "none"}, "notes_on_the_results": {"notes": ["r²SCAN's gap with the coupling, 0.23 eV, is well under HSE06's with spin–orbit coupling, 0.88, which can make the spin splittings many times too large.", "Without the coupling, the valence edge at Γ has three levels within 57 meV. With it, the second pair of levels there lies 28 meV lower than the first, and the third 169 meV lower. That fits one threefold level which the crystal field has split, with a split-off energy of 147 meV, though the levels' orbitals weren't examined.", "Without the coupling, the conduction edge isn't a threefold level that lies clear of the other bands, so it gets no split-off energy.", "Spins at the valence edge: the band's two branches lie within 1 meV of each other. Near Γ they part by 2αk, with a linear coefficient α of 0.14 eV Å across [0 0 1] and next to nothing along it. The two branches carry next to no spin. What they have is about 2% of a full spin, and its share on one axis, 50%, doesn't count.", "Spins at the conduction edge: the band's two branches lie within 1 meV of each other. Near the zone-boundary point k = (0.5, 0.5, 0) they part by 2αk, with a linear coefficient α of 0.13 eV Å along [1 1 0], 0.06 along [1 −1 0], and next to nothing at right angles to both. The spins circle round the point at right angles to k, in Rashba's pattern. Their component along any one axis makes up at most 80% of their squared length, with each direction of k weighted by its splitting squared. By the same measure, Rashba's pattern makes up 90%. The points that are equivalent to it, or nearly, have other axes, and over them all the share is 50%."]}, "run_times": {"this_property": ["r²SCAN+SOC single point with band energies (8 atoms, 5×5×5 k-mesh, with a search for the band edges over many further k-points): 22 s on 16 vCPUs (AMD EPYC)."]}}